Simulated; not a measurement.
{"material": "amorphous SiO₂/largely crystalline HfO₂ with an oxide layer of 50% Al and 50% Dy, at 3.6×10¹⁴ cations/cm²", "family": "thinner and thicker dipole layers between amorphous silica and largely crystalline hafnia", "design": {"dopant": "Al", "codopant": "Dy", "share": 50, "cations": 4}, "added_cations_1e14_per_cm2": {"Al": 1.81, "Dy": 1.81}, "method": "Learned potentials made this structure. NEP89 quenched the two films, and PET-MAD relaxed them, and then, with every mass set to 25 u, melted the middle of the stack at 5000 K, held it at 3200 K for 4.5 ps, cooled it to 1400 K in 9 ps and then to 100 K, and relaxed it. r²SCAN in our DFT code at 500 eV (PAW, Γ point, dipole correction) then relaxed it for up to 12 steps, towards 0.12 eV/Å. Atoms tagged 0 stayed where the potentials put them, and those tagged 2 moved as one body. The undoped stacks' and crystalline oxides' values were calculated beforehand in our DFT code, with the same PAW files. A threshold shift is the vacuum step of a blank, which is the same stack with a layer of HfO₂, less this stack's. The learned potential is poor for open 4f shells, so it melted Y in place of Dy, and only the DFT relaxation tells the two apart. There Dy is trivalent, with its 4f electrons held in the core, so their levels are left out of the gap. The blank's layer has as many cations as this one. What HSE06 adds to the blank is taken from a blank with eight. No cell was tested for whether bonds still join the silica to the hafnia.", "check_against_measurements": "At this dose the method failed its check. With La, Al and Y, mean shifts from the blank were 0.165 V off, where predicting no shift gives 0.166, though the three came out in the measured order. From the stack with no layer, which wasn't the check's zero, they were 0.05 V off. The measured values were interpolated or scaled from other doses, and the other elements and quantities are unchecked at this one. Measured with Al alone, in other stacks: +40 mV for each 10¹⁴/cm² (Suarez-Segovia et al., IEEE Electron Device Letters), and +0.12 V for 0.56 nm of its oxide (Zheng et al., IEEE Transactions on Electron Devices, 2022). Measured with Dy alone, in other stacks: about −0.25 V from a 1 nm cap, of which an unknown share reached the interface (Van Elshocht et al., Journal of Vacuum Science and Technology B 27, 209, 2009).", "limits": "There is no silicon channel, gate metal or fixed charge, and the layer was put at the interface by hand. The potentials have no explicit long-range electrostatics. PET-MAD's energies favour large dipoles more than r²SCAN's do, so it probably exaggerates differences between layers. The slab's free faces can set its gap. The melt's height is fixed by an assumed volume for each oxide, which the added thickness mostly repeats.", "note": "This is one small glass. Its step scatters from glass to glass by 0.6 to 1.2 V, depending on the layer, so only the mean of many is a prediction. A state's shares are as our DFT code divides it among the atoms, and another division would give other shares.", "caution": "Some of these results are doubtful; see the notes after them.", "zero_of_the_shifts": "The blank only adds HfO₂ to HfO₂, which should shift nothing, yet its vacuum step lies 0.21 ± 0.05 V from that of the stack with no layer, for an unknown cause. So the zero of these shifts is unsure by about that much, and those from the blank were mostly more negative than the measured ones. This layer's mean shift is negative from the blank and positive from the stack with no layer, so the calculation doesn't show which way it moves a threshold.", "threshold_shift_of_all_cells_V": {"mean": -0.112, "standard_error": 0.088, "cells": 124, "mean_from_the_stack_with_no_layer": 0.103}, "r2SCAN": {"vacuum_step_hafnia_less_silica_eV": 0.834, "slab_gap_eV": 3.401, "highest_filled_state_shares": {"O": 0.96, "Si": 0.0, "Hf": 0.04, "Al": 0.0, "Dy": 0.0}, "lowest_empty_state_shares": {"O": 0.68, "Si": 0.29, "Hf": 0.0, "Al": 0.0, "Dy": 0.02}, "threshold_shift_V": -2.281, "largest_force_left_eV_per_angstrom": 0.11, "dopants": {"Al": {"effective_coordination_number": 3.9, "oxygen_bond_angstrom": 1.762, "share_of_its_oxygens_on_Si": 0.38, "share_of_its_oxygens_on_Hf": 0.75}, "Dy": {"effective_coordination_number": 4.42, "oxygen_bond_angstrom": 2.202, "share_of_its_oxygens_on_Si": 0.62, "share_of_its_oxygens_on_Hf": 0.5}}, "Si_O_Si_bridges": 42, "oxygens_on_one_Si": 11, "O_O_bonds": 0}, "structure_from_the_learned_potentials": {"cell_angstrom": [10.5, 10.5, 28.0], "elements": "O Si O O O O Si O O O Si O O Si O O Si Si Si O O Si O O O Si Si O Si O O O Si O O Si Si O O Si O Si O Si O O O O Si Si O O Si O O Si O O Si O O O O O O O Si O O O Si O O O Hf O O O O O Hf O O Hf O O Hf O O O Hf O O O Hf O O O Hf O Hf O O O O O O O O O O O Hf O O Hf Hf Hf O O Hf O O Hf Hf Hf Hf Hf Hf Hf O O O Hf Hf Hf O O O O O O Hf O Al Dy O Dy O O O O Al O", "tags": "0100100010110011011101001011001101001001100010000001001000010111011011111122122211121122122121122121112221121222221121222221212221111111211112121111111111", "positions_angstrom": [[7.891, 5.193, 6.522], [9.279, 1.999, 10.647], [6.822, 0.282, 8.251], [1.609, 0.13, 8.202], [1.835, 1.544, 10.508], [0.536, 1.276, 6.08], [8.693, 3.921, 7.186], [8.406, 7.182, 8.223], [4.141, 8.769, 12.336], [0.491, 7.145, 8.115], [9.035, 4.858, 10.23], [7.801, 1.807, 10.048], [2.058, 3.404, 5.572], [9.74, 7.282, 9.161], [10.144, 6.001, 10.112], [6.907, 8.471, 9.947], [4.563, 2.6, 8.46], [3.063, 7.768, 11.65], [3.847, 4.88, 11.684], [7.723, 5.831, 10.54], [5.439, 8.671, 7.955], [1.235, 6.061, 15.503], [3.94, 5.146, 5.433], [1.858, 6.798, 5.842], [3.668, 7.641, 10.102], [4.308, 0.776, 6.131], [6.429, 4.675, 13.413], [1.623, 8.416, 11.774], [6.03, 9.64, 9.105], [7.02, 7.79, 6.049], [5.962, 10.282, 13.182], [3.807, 0.942, 12.151], [7.302, 1.797, 8.517], [9.588, 8.549, 10.082], [4.41, 7.724, 5.687], [0.564, 7.515, 6.519], [7.029, 6.927, 9.605], [9.622, 7.086, 5.891], [4.414, 2.258, 5.383], [3.193, 2.1, 11.224], [9.535, 1.058, 11.903], [1.221, 1.483, 9.004], [6.127, 2.892, 8.558], [3.434, 6.524, 6.169], [5.396, 4.758, 12.129], [3.928, 3.719, 7.506], [5.436, 10.142, 5.774], [4.317, 1.161, 7.723], [8.194, 6.815, 6.642], [3.628, 3.622, 5.917], [8.135, 2.38, 7.233], [3.192, 6.246, 12.259], [0.884, 2.815, 6.501], [3.536, 6.479, 7.779], [10.146, 1.548, 9.346], [1.424, 10.497, 6.58], [8.848, 4.271, 8.746], [2.868, 0.084, 5.844], [5.616, 8.594, 6.338], [9.4, 3.582, 11.132], [0.703, 9.109, 6.261], [7.195, 3.285, 13.48], [3.022, 3.506, 12.024], [5.265, 10.263, 10.39], [10.112, 3.799, 6.412], [4.114, 2.429, 9.963], [4.142, 6.375, 9.229], [1.507, 2.741, 8.017], [3.777, 5.047, 10.053], [7.51, 5.922, 13.563], [4.849, 10.186, 12.01], [5.767, 6.261, 8.943], [5.333, 7.761, 15.265], [2.65, 0.467, 18.734], [10.086, 0.626, 21.088], [8.338, 10.01, 20.801], [6.426, 5.75, 19.036], [6.586, 9.688, 22.613], [8.337, 7.287, 20.609], [8.333, 2.037, 20.601], [9.816, 8.964, 15.81], [6.513, 8.345, 18.175], [9.667, 9.829, 14.017], [4.835, 8.541, 22.19], [10.183, 0.353, 19.045], [8.575, 10.431, 17.044], [1.334, 8.542, 22.194], [1.334, 4.764, 20.803], [0.812, 10.179, 16.714], [4.835, 10.011, 20.798], [8.334, 3.288, 22.187], [8.529, 2.68, 17.465], [8.336, 4.762, 20.801], [6.831, 0.421, 18.96], [8.191, 9.28, 18.684], [3.086, 1.995, 22.557], [3.09, 7.247, 22.566], [4.93, 0.134, 16.56], [6.585, 5.876, 21.092], [6.593, 3.274, 18.798], [8.16, 4.546, 18.433], [4.782, 5.898, 17.067], [4.833, 4.763, 20.802], [6.582, 7.248, 22.561], [6.584, 1.996, 22.555], [10.038, 5.079, 19.041], [7.977, 5.5, 16.733], [4.831, 7.288, 20.606], [9.924, 8.392, 18.048], [4.833, 2.037, 20.601], [10.081, 1.994, 22.56], [1.334, 10.012, 20.8], [3.084, 0.626, 21.086], [1.332, 7.29, 20.611], [2.504, 2.11, 15.592], [4.763, 7.409, 18.488], [8.336, 8.54, 22.192], [4.862, 4.252, 18.438], [3.084, 9.688, 22.614], [1.331, 2.039, 20.604], [4.834, 3.288, 22.187], [10.087, 9.687, 22.617], [10.082, 7.245, 22.569], [7.112, 6.588, 15.377], [10.084, 5.878, 21.095], [6.761, 1.625, 17.392], [1.333, 3.29, 22.189], [6.587, 0.625, 21.086], [3.084, 5.878, 21.094], [6.056, 9.757, 15.163], [7.779, 8.491, 15.451], [0.75, 3.057, 17.35], [3.282, 5.698, 19.076], [10.085, 1.389, 17.304], [1.367, 9.374, 18.521], [3.457, 1.522, 17.15], [6.584, 4.436, 22.615], [3.064, 8.356, 18.198], [5.482, 5.161, 14.702], [10.164, 1.974, 15.249], [2.679, 6.548, 14.971], [10.084, 4.435, 22.617], [1.478, 4.553, 18.533], [3.083, 4.436, 22.617], [1.044, 3.056, 15.516], [10.293, 9.413, 11.993], [0.854, 4.63, 14.85], [8.516, 1.619, 13.925], [0.138, 7.259, 15.268], [7.078, 0.99, 15.394], [3.113, 3.231, 18.409], [5.095, 2.741, 16.972], [4.292, 6.307, 15.391], [1.404, 5.82, 17.102]]}, "structure_after_r2SCAN": {"cell_angstrom": [10.5, 10.5, 28.0], "elements": "O Si O O O O Si O O O Si O O Si O O Si Si Si O O Si O O O Si Si O Si O O O Si O O Si Si O O Si O Si O Si O O O O Si Si O O Si O O Si O O Si O O O O O O O Si O O O Si O O O Hf O O O O O Hf O O Hf O O Hf O O O Hf O O O Hf O O O Hf O Hf O O O O O O O O O O O Hf O O Hf Hf Hf O O Hf O O Hf Hf Hf Hf Hf Hf Hf O O O Hf Hf Hf O O O O O O Hf O Al Dy O Dy O O O O Al O", "tags": "0100100010110011011101001011001101001001100010000001001000010111011011111122122211121122122121122121112221121222221121222221212221111111211112121111111111", "positions_angstrom": [[7.891, 5.193, 6.522], [9.277, 1.991, 10.666], [6.822, 0.282, 8.251], [1.609, 0.13, 8.202], [1.852, 1.489, 10.498], [0.536, 1.276, 6.08], [8.693, 3.921, 7.186], [8.406, 7.182, 8.223], [4.053, 8.824, 12.328], [0.491, 7.145, 8.115], [9.05, 4.852, 10.238], [7.803, 1.811, 10.04], [2.058, 3.404, 5.572], [9.74, 7.282, 9.161], [10.155, 5.997, 10.099], [6.881, 8.471, 9.966], [4.563, 2.6, 8.46], [3.034, 7.755, 11.648], [3.774, 4.846, 11.592], [7.744, 5.835, 10.548], [5.439, 8.671, 7.955], [0.847, 5.751, 15.224], [3.94, 5.146, 5.433], [1.858, 6.798, 5.842], [3.639, 7.666, 10.099], [4.308, 0.776, 6.131], [6.233, 4.393, 13.213], [1.564, 8.307, 11.764], [6.03, 9.64, 9.105], [7.02, 7.79, 6.049], [6.031, 10.163, 13.03], [3.855, 0.981, 12.147], [7.302, 1.797, 8.517], [9.556, 8.559, 10.053], [4.41, 7.724, 5.687], [0.564, 7.515, 6.519], [6.997, 6.918, 9.659], [9.622, 7.086, 5.891], [4.414, 2.258, 5.383], [3.179, 2.101, 11.222], [9.491, 0.996, 11.88], [1.221, 1.483, 9.004], [6.127, 2.892, 8.558], [3.434, 6.524, 6.169], [5.349, 4.616, 11.836], [3.928, 3.719, 7.506], [5.436, 10.142, 5.774], [4.317, 1.161, 7.723], [8.194, 6.815, 6.642], [3.628, 3.622, 5.917], [8.135, 2.38, 7.233], [3.291, 6.248, 12.242], [0.884, 2.815, 6.501], [3.536, 6.479, 7.779], [10.15, 1.574, 9.348], [1.424, 10.497, 6.58], [8.848, 4.271, 8.746], [2.868, 0.084, 5.844], [5.616, 8.594, 6.338], [9.411, 3.574, 11.129], [0.703, 9.109, 6.261], [6.892, 2.95, 13.223], [2.921, 3.509, 11.986], [5.202, 10.271, 10.329], [10.112, 3.799, 6.412], [4.092, 2.455, 9.954], [4.085, 6.384, 9.245], [1.507, 2.741, 8.017], [3.579, 5.057, 9.98], [7.323, 5.597, 13.451], [4.834, 10.187, 11.95], [5.72, 6.251, 9.03], [4.957, 7.45, 14.998], [2.208, 0.195, 18.473], [9.642, 0.369, 20.836], [7.895, 9.752, 20.549], [5.962, 5.522, 18.788], [6.143, 9.43, 22.361], [7.893, 7.029, 20.357], [7.89, 1.779, 20.349], [9.452, 8.645, 15.641], [6.098, 8.098, 17.834], [9.281, 9.569, 13.845], [4.392, 8.283, 21.938], [9.726, 0.027, 18.808], [8.186, 10.172, 16.807], [0.891, 8.285, 21.942], [0.891, 4.506, 20.551], [0.431, 9.888, 16.493], [4.391, 9.754, 20.546], [7.891, 3.03, 21.935], [8.17, 2.442, 17.344], [7.892, 4.504, 20.549], [6.376, 0.122, 18.712], [7.787, 9.018, 18.441], [2.643, 1.738, 22.305], [2.646, 6.989, 22.314], [4.241, -0.268, 16.131], [6.142, 5.618, 20.84], [6.164, 3.048, 18.602], [7.749, 4.301, 18.251], [4.38, 5.571, 16.793], [4.389, 4.505, 20.55], [6.138, 6.99, 22.309], [6.141, 1.738, 22.303], [9.623, 4.85, 18.796], [7.593, 5.224, 16.546], [4.388, 7.03, 20.354], [9.487, 8.09, 17.77], [4.389, 1.779, 20.349], [9.638, 1.737, 22.308], [0.891, 9.754, 20.548], [2.641, 0.369, 20.834], [0.888, 7.032, 20.359], [2.03, 1.855, 15.278], [4.38, 7.108, 18.229], [7.893, 8.282, 21.94], [4.396, 3.951, 18.228], [2.64, 9.431, 22.362], [0.888, 1.782, 20.352], [4.39, 3.03, 21.935], [9.643, 9.429, 22.365], [9.639, 6.987, 22.317], [6.747, 6.311, 15.2], [9.641, 5.62, 20.843], [6.407, 1.439, 17.267], [0.89, 3.032, 21.937], [6.143, 0.367, 20.834], [2.64, 5.62, 20.842], [5.652, 9.458, 15.042], [7.42, 8.191, 15.287], [0.326, 2.784, 17.093], [2.855, 5.411, 18.814], [9.692, 1.097, 17.082], [0.981, 9.085, 18.329], [2.978, 1.23, 16.841], [6.141, 4.178, 22.363], [2.66, 8.062, 18.036], [5.169, 4.856, 14.412], [9.674, 1.677, 15.048], [2.315, 6.159, 14.696], [9.641, 4.177, 22.365], [1.053, 4.287, 18.279], [2.64, 4.178, 22.365], [0.554, 2.78, 15.256], [10.251, 9.37, 11.982], [0.385, 4.346, 14.563], [8.013, 1.178, 13.759], [-0.196, 6.996, 14.984], [6.572, 0.74, 15.323], [2.651, 2.952, 18.127], [4.659, 2.377, 16.801], [3.936, 5.972, 15.117], [0.992, 5.522, 16.823]]}, "notes_on_the_results": {"known_limit": "Where our DFT code holds a lanthanide's 4f shell in the core, it uses pslibrary's PAW files with an added f projector. That projector was set by agreement with VASP, so a repeat in VASP isn't wholly independent. "}, "run_times": ["melt and quench of 2 cells with the learned potential PET-MAD, 64 runs (154 atoms): 1,965 to 4,939 s each on 4 vCPUs (AMD EPYC, Intel Xeon).", "r²SCAN relaxation in our DFT code, 126 runs (154 atoms): 100 to 594 s each on 16 vCPUs (AMD EPYC, Intel Xeon).", "HSE06 single point in our DFT code, 4 runs (154 atoms): 413 to 609 s each on 16 vCPUs (AMD EPYC)."]}